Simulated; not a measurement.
{"material": "amorphous Al₀.₇Y₀.₃O₁.₅ on monolayer MoTe₂", "family": "amorphous insulators on monolayer channels", "design": {"channel": "MoTe2", "host": "Al", "guest": "Y", "share": 0.3, "nitrogen": 0}, "what": "one periodic stack of amorphous Al₀.₇Y₀.₃O₁.₅ and monolayer MoTe₂, with two interfaces", "formula": "Al45Mo12Y19H8O100Te24", "method": "A stack is periodic, with one perfect trigonal prismatic sheet of 12 formula units between the two faces of a film of the insulator. The film was melted and quenched alone by the learned potential PET-MAD, with every mass set to 25 u, and four hydrogens on each face, which extra anions balance (two H₂O in an oxide). Restraints kept it within 21 Å, the anions apart, and each hydrogen on an anion near its face. That potential, with D3's dispersion, laid the sheet on the film and set the stack's height. Then r²SCAN+rVV10 relaxed its atoms for up to about eight steps at Γ, and r²SCAN at one other k-point lined up the sheet and the film's middle by the potentials at their atoms. The insulator's edges are medians over 6 cells of the glass alone, which PET-MAD quenched and r²SCAN relaxed. They are from PBE0 with 1/ε∞ of exact exchange, in one snapshot of PET-MAD's zero-point and 300 K vibrations. The sheet is cut from the 2H crystal, as r²SCAN+rVV10 relaxes that. Its edges are the free sheet's in HSE06, each moved as spin–orbit coupling moves r²SCAN's. The code is our DFT code, but for the crystal, the spin–orbit shifts and the glass's ε∞, which are VASP's.", "check_against_measurements": {"summary": "This method failed its check, against 20 barriers for holes by photoemission on MoS₂ and WS₂ of one or more layers. A change of insulator was 1.31 eV off (root mean square), where 0.5 was allowed and predicting no change gives 1.28. The values were 1.0 eV off, and the worst, one each of TiO₂ and ZnO, 2.5 eV. Three changes of channel on silica were 0.95 eV off, against 0.57. Six conduction edges by internal photoemission were from 0.4 eV too low to 1.4 eV too high. These figures are from before hydrogen was tethered to the anions in the melt. The channel's gap, which the barrier for electrons subtracts, is unchecked, as are the density, the permittivity and the bonds.", "properties": {}}, "caveats": ["The barriers rest on the dipoles of the film's faces, which the potential and the assumed amount of hydrogen set, and the standard errors leave that out. The potential feels no long-range field, and nothing keeps a film unpolarised. So a stack's barriers are for the film's middle, between faces whose own can differ by 2 eV. An insulator that is grown on a sheet may meet it quite differently, and its screening of the sheet's gap isn't included.", "A stack has a gap if r²SCAN gives it over 0.3 eV at its one k-point. The others are averaged in, and the mean is unsound if they are the majority.", "By our own rule, a cell is partly crystallised if its cations' strongest Bragg peak is over half a perfect crystal's. Glassy ones have 0.15 to 0.4 of it, and some lie between.", "The hybrid's gaps of these glasses can miss those of real films by about 2 eV either way. Silica's is 9.9 eV against a measured 8.9 (Afanas'ev and Stesmans, 2000).", "The quick quench leaves defects in some films, such as molecules of water, or silicon with under four anions."], "this_stack": {"electron_barrier_ev": 1.553, "hole_barrier_ev": 3.653, "r2scan_gap_at_one_k_point_ev": 1.496}, "mean_of_all_stacks": {"electron_barrier_ev": 2.07, "hole_barrier_ev": 3.133, "percent_with_a_gap": 100.0}, "partly_crystallised": false, "strongest_bragg_peak_of_the_cations": 0.169, "closest_pair_across_without_hydrogen": {"atoms": "Te–O", "angstrom": 2.93}, "hydrogens_on_no_anion": 0, "oxygens_with_two_or_more_hydrogens": 0, "quench_ps": 15.0, "structure_from_learned_potential": {"lattice_angstrom": [[12.271, 0.0, 0.0], [-6.135, 10.627, 0.0], [0.0, 0.0, 25.747]], "sites_fractional": [["Mo", 0.1545, 0.6434, 0.0798], ["Te", 0.8219, 0.3105, 0.0095], ["Te", 0.8224, 0.3128, 0.1471], ["Mo", 0.3191, 0.9746, 0.0794], ["Te", 0.9892, 0.6447, 0.009], ["Te", 0.9877, 0.6432, 0.1498], ["Mo", 0.1545, 0.143, 0.0795], ["Te", 0.8203, 0.8082, 0.0094], ["Te", 0.8199, 0.8104, 0.1467], ["Mo", 0.3208, 0.4766, 0.08], ["Te", 0.9899, 0.1462, 0.0094], ["Te", 0.9875, 0.1433, 0.1486], ["Mo", 0.4877, 0.809, 0.079], ["Te", 0.1555, 0.4776, 0.0096], ["Te", 0.1549, 0.4775, 0.1503], ["Mo", 0.4862, 0.3099, 0.079], ["Te", 0.1521, 0.974, 0.0104], ["Te", 0.1531, 0.9754, 0.1495], ["Mo", 0.6522, 0.642, 0.0791], ["Te", 0.3198, 0.3095, 0.0095], ["Te", 0.3207, 0.3097, 0.1497], ["Mo", 0.8222, 0.9781, 0.0776], ["Te", 0.4865, 0.6422, 0.0094], ["Te", 0.4876, 0.643, 0.1498], ["Mo", 0.6538, 0.1427, 0.0785], ["Te", 0.3209, 0.8089, 0.0099], ["Te", 0.3219, 0.8094, 0.1492], ["Mo", 0.822, 0.4792, 0.0786], ["Te", 0.485, 0.1415, 0.009], ["Te", 0.4861, 0.1425, 0.1478], ["Mo", 0.9873, 0.8084, 0.0796], ["Te", 0.6534, 0.4764, 0.0091], ["Te", 0.6542, 0.4767, 0.1487], ["Mo", 0.9902, 0.3124, 0.0795], ["Te", 0.654, 0.9761, 0.0083], ["Te", 0.6558, 0.9755, 0.1471], ["O", 0.5161, 0.1817, 0.5566], ["Al", 0.4551, 0.84, 0.5996], ["Al", 0.2798, 0.3841, 0.4575], ["O", 0.6087, 0.4264, 0.6611], ["O", 0.8485, 0.3491, 0.4512], ["O", 0.9773, 0.2477, 0.4283], ["Al", 0.7121, 0.0485, 0.8142], ["Al", 0.7956, 0.4596, 0.4521], ["O", 0.9074, 0.9202, 0.7677], ["O", 0.2307, 0.7517, 0.3769], ["O", 0.6624, 0.1576, 0.2417], ["O", 0.1638, 0.8096, 0.6751], ["Al", 0.8727, 0.9266, 0.5154], ["O", 0.1654, 0.5987, 0.7016], ["Y", 0.1314, 0.9412, 0.4894], ["O", 0.7135, 0.4344, 0.3833], ["Al", 0.2481, 0.9896, 0.874], ["Al", 0.3406, 0.1416, 0.4069], ["O", 0.8886, 0.5485, 0.5171], ["O", 0.5704, 0.0577, 0.8114], ["Al", 0.1421, 0.176, 0.5502], ["O", 0.2313, 0.8268, 0.48], ["Al", 0.0358, 0.8944, 0.782], ["O", 0.6242, 0.5857, 0.7331], ["Y", 0.9475, 0.374, 0.3748], ["Al", 0.3197, 0.4176, 0.6144], ["O", 0.5808, 0.0518, 0.4982], ["O", 0.9989, 0.1491, 0.5855], ["Al", 0.2231, 0.7877, 0.5457], ["O", 0.8183, 0.1584, 0.52], ["O", 0.3213, 0.7823, 0.7645], ["Al", 0.0752, 0.7014, 0.39], ["O", 0.4757, 0.9703, 0.7124], ["O", 0.3904, 0.0931, 0.4624], ["O", 0.8453, 0.8423, 0.2756], ["O", 0.0246, 0.4121, 0.5301], ["O", 0.8492, 0.4374, 0.3012], ["O", 0.0245, 0.053, 0.4999], ["O", 0.4018, 0.5458, 0.3724], ["O", 0.3076, 0.4346, 0.2861], ["Y", 0.031, 0.1073, 0.4093], ["Y", 0.2096, 0.6778, 0.2978], ["O", 0.3375, 0.0286, 0.3613], ["O", 0.4617, 0.7962, 0.4058], ["Al", 0.0605, 0.8296, 0.6313], ["O", 0.0522, 0.9683, 0.6401], ["O", 0.8543, 0.8879, 0.4125], ["Al", 0.4777, 0.9076, 0.7772], ["O", 0.8179, 0.4266, 0.7123], ["Al", 0.6773, 0.8389, 0.6131], ["O", 0.0098, 0.5358, 0.6234], ["Al", 0.4843, 0.1106, 0.6893], ["Al", 0.6956, 0.8527, 0.4206], ["O", 0.4561, 0.7994, 0.8397], ["O", 0.5406, 0.9769, 0.332], ["O", 0.4173, 0.709, 0.2965], ["Y", 0.4362, 0.0511, 0.2787], ["Al", 0.9367, 0.4766, 0.5639], ["O", 0.1972, 0.6358, 0.5583], ["O", 0.2384, 0.0877, 0.5491], ["Al", 0.2752, 0.771, 0.6982], ["O", 0.5955, 0.1645, 0.4084], ["Al", 0.5174, 0.1652, 0.8082], ["Al", 0.5191, 0.8254, 0.3399], ["Al", 0.8774, 0.7587, 0.4182], ["O", 0.8062, 0.6764, 0.3554], ["O", 0.1081, 0.8211, 0.5676], ["Al", 0.1741, 0.5778, 0.6298], ["O", 0.7215, 0.9593, 0.8633], ["O", 0.4951, 0.2016, 0.7435], ["O", 0.0929, 0.1625, 0.84], ["O", 0.1843, 0.0767, 0.4212], ["O", 0.7904, 0.2102, 0.3345], ["O", 0.2119, 0.314, 0.3971], ["O", 0.5795, 0.6881, 0.4449], ["O", 0.962, 0.7393, 0.7579], ["O", 0.4686, 0.402, 0.7984], ["O", 0.8665, 0.2352, 0.6492], ["O", 0.3658, 0.0965, 0.6468], ["Al", 0.8588, 0.5604, 0.3417], ["Y", 0.3778, 0.9173, 0.422], ["O", 0.5914, 0.5975, 0.3002], ["Al", 0.5871, 0.2833, 0.3718], ["O", 0.387, 0.4804, 0.6767], ["O", 0.7088, 0.013, 0.4125], ["O", 0.231, 0.255, 0.6102], ["O", 0.2229, 0.1019, 0.907], ["O", 0.6241, 0.9045, 0.7695], ["O", 0.3974, 0.5923, 0.7749], ["O", 0.5839, 0.2455, 0.3074], ["O", 0.5371, 0.7738, 0.5683], ["Y", 0.1465, 0.9287, 0.3209], ["Al", 0.4414, 0.5751, 0.3005], ["Y", 0.2081, 0.1351, 0.6797], ["O", 0.0259, 0.6866, 0.3219], ["Al", 0.5228, 0.5634, 0.7886], ["O", 0.3694, 0.9155, 0.5736], ["O", 0.9431, 0.554, 0.4027], ["O", 0.0901, 0.9219, 0.8473], ["O", 0.8272, 0.9036, 0.5802], ["Al", 0.6111, 0.8165, 0.8346], ["O", 0.6443, 0.3147, 0.8252], ["O", 0.9306, 0.9757, 0.9171], ["O", 0.2034, 0.2767, 0.7453], ["O", 0.7904, 0.9344, 0.6695], ["Y", 0.9852, 0.6183, 0.7034], ["O", 0.7315, 0.9092, 0.4892], ["O", 0.6895, 0.5932, 0.5496], ["Al", 0.7268, 0.7369, 0.3164], ["Y", 0.239, 0.4618, 0.7275], ["Al", 0.1982, 0.5001, 0.5263], ["O", 0.4757, 0.4558, 0.5937], ["O", 0.6149, 0.681, 0.832], ["Y", 0.5734, 0.5064, 0.408], ["O", 0.4559, 0.2947, 0.389], ["O", 0.6413, 0.1867, 0.6637], ["O", 0.1796, 0.3127, 0.5098], ["Al", 0.9301, 0.289, 0.4853], ["Al", 0.0195, 0.2563, 0.6361], ["Al", 0.4212, 0.6448, 0.4255], ["O", 0.2777, 0.0913, 0.2682], ["Al", 0.5497, 0.1806, 0.4819], ["Al", 0.2419, 0.4226, 0.3472], ["O", 0.1482, 0.4146, 0.6415], ["O", 0.1862, 0.5362, 0.8155], ["O", 0.0401, 0.0341, 0.3298], ["Al", 0.7961, 0.3303, 0.6596], ["Al", 0.0687, 0.0417, 0.8829], ["Y", 0.9949, 0.1215, 0.7668], ["O", 0.6563, 0.8151, 0.3506], ["O", 0.6423, 0.3503, 0.4844], ["O", 0.1598, 0.0409, 0.7552], ["O", 0.267, 0.8662, 0.2751], ["O", 0.7738, 0.6068, 0.4501], ["Y", 0.6112, 0.3961, 0.5749], ["O", 0.0161, 0.1432, 0.6807], ["O", 0.3694, 0.0998, 0.8335], ["O", 0.6403, 0.6971, 0.6448], ["Al", 0.3606, 0.0693, 0.5785], ["O", 0.4389, 0.4434, 0.471], ["O", 0.3176, 0.5215, 0.5688], ["Al", 0.9359, 0.0132, 0.63], ["O", 0.8245, 0.1429, 0.7697], ["Al", 0.6654, 0.0945, 0.3699], ["Al", 0.7099, 0.038, 0.4799], ["Al", 0.8259, 0.6497, 0.5162], ["O", 0.2886, 0.5437, 0.4654], ["Y", 0.6756, 0.1428, 0.5779], ["O", 0.9108, 0.7127, 0.6534], ["O", 0.6126, 0.96, 0.6208], ["Y", 0.5155, 0.6004, 0.5344], ["Y", 0.7055, 0.044, 0.6988], ["Y", 0.8046, 0.7667, 0.7097], ["Y", 0.2856, 0.2228, 0.811], ["Al", 0.5502, 0.5362, 0.6621], ["O", 0.3398, 0.7334, 0.6433], ["Al", 0.3321, 0.672, 0.8074], ["O", 0.0411, 0.8164, 0.4103], ["O", 0.1365, 0.4804, 0.3423], ["O", 0.2764, 0.8732, 0.8949], ["O", 0.783, 0.3609, 0.5912], ["Y", 0.6342, 0.4079, 0.7434], ["O", 0.9124, 0.808, 0.4987], ["Al", 0.7358, 0.2806, 0.2879], ["H", 0.7037, 0.115, 0.2276], ["H", 0.9639, 0.9882, 0.309], ["H", 0.2785, 0.1699, 0.2716], ["H", 0.8291, 0.8518, 0.2398], ["H", 0.6346, 0.3576, 0.8545], ["H", 0.3553, 0.8764, 0.8887], ["H", 0.8562, 0.9691, 0.9002], ["H", 0.1135, 0.5363, 0.83]]}, "structure_after_r2scan": {"lattice_angstrom": [[12.271, 0.0, 0.0], [-6.135, 10.627, 0.0], [0.0, 0.0, 25.747]], "sites_fractional": [["Mo", 0.0966, 0.589, 0.0792], ["Te", 0.7693, 0.2618, 0.0097], ["Te", 0.7718, 0.267, 0.1444], ["Mo", 0.266, 0.9263, 0.0803], ["Te", 0.9352, 0.5955, 0.0079], ["Te", 0.9323, 0.5926, 0.1497], ["Mo", 0.0989, 0.0905, 0.0793], ["Te", 0.7669, 0.76, 0.0096], ["Te", 0.7658, 0.7603, 0.1468], ["Mo", 0.2679, 0.4306, 0.0802], ["Te", 0.936, 0.0965, 0.0088], ["Te", 0.9342, 0.0941, 0.1492], ["Mo", 0.437, 0.7595, 0.0795], ["Te", 0.1031, 0.4282, 0.0085], ["Te", 0.1015, 0.4277, 0.1507], ["Mo", 0.4355, 0.2598, 0.0793], ["Te", 0.0995, 0.9235, 0.0101], ["Te", 0.0991, 0.925, 0.1504], ["Mo", 0.5967, 0.5905, 0.0791], ["Te", 0.2669, 0.2612, 0.0105], ["Te", 0.2672, 0.2602, 0.1486], ["Mo", 0.7678, 0.9306, 0.0782], ["Te", 0.4333, 0.5935, 0.0088], ["Te", 0.4348, 0.5937, 0.1504], ["Mo", 0.5997, 0.0913, 0.0785], ["Te", 0.2669, 0.7585, 0.0108], ["Te", 0.2658, 0.7555, 0.1484], ["Mo", 0.7671, 0.4329, 0.0775], ["Te", 0.4323, 0.0915, 0.0092], ["Te", 0.4357, 0.0925, 0.1486], ["Mo", 0.9353, 0.7588, 0.0796], ["Te", 0.5979, 0.4265, 0.008], ["Te", 0.6006, 0.4272, 0.1494], ["Mo", 0.9405, 0.2634, 0.0789], ["Te", 0.6, 0.9262, 0.008], ["Te", 0.6019, 0.9273, 0.1488], ["O", 0.5275, 0.1963, 0.5548], ["Al", 0.4662, 0.8572, 0.6015], ["Al", 0.2835, 0.3892, 0.4584], ["O", 0.6177, 0.4371, 0.6609], ["O", 0.858, 0.3562, 0.4517], ["O", 0.9832, 0.2518, 0.4275], ["Al", 0.7291, 0.0674, 0.8156], ["Al", 0.8123, 0.4715, 0.4502], ["O", 0.9268, 0.9373, 0.7681], ["O", 0.2381, 0.7574, 0.3761], ["O", 0.6585, 0.1436, 0.2453], ["O", 0.1734, 0.8239, 0.6768], ["Al", 0.8824, 0.9372, 0.518], ["O", 0.1732, 0.6107, 0.7019], ["Y", 0.1379, 0.9495, 0.4909], ["O", 0.7244, 0.4432, 0.3818], ["Al", 0.268, 0.9954, 0.8758], ["Al", 0.3474, 0.1477, 0.4075], ["O", 0.9003, 0.5602, 0.5151], ["O", 0.5859, 0.0738, 0.8129], ["Al", 0.15, 0.1884, 0.5507], ["O", 0.2392, 0.8357, 0.4803], ["Al", 0.0548, 0.9091, 0.7804], ["O", 0.6377, 0.6002, 0.7319], ["Y", 0.955, 0.3772, 0.3737], ["Al", 0.3304, 0.4325, 0.6157], ["O", 0.5967, 0.0679, 0.4986], ["O", 0.0111, 0.1637, 0.5881], ["Al", 0.2342, 0.7987, 0.5459], ["O", 0.8311, 0.1662, 0.5208], ["O", 0.3398, 0.7983, 0.7632], ["Al", 0.0826, 0.707, 0.388], ["O", 0.4992, 0.9938, 0.7141], ["O", 0.4013, 0.0995, 0.4619], ["O", 0.8575, 0.8634, 0.2752], ["O", 0.0331, 0.4233, 0.5296], ["O", 0.8551, 0.4369, 0.2989], ["O", 0.0322, 0.0655, 0.5016], ["O", 0.4163, 0.5512, 0.3711], ["O", 0.3146, 0.4431, 0.2851], ["Y", 0.039, 0.1125, 0.4094], ["Y", 0.2193, 0.6814, 0.297], ["O", 0.3386, 0.034, 0.3613], ["O", 0.4686, 0.7993, 0.407], ["Al", 0.0708, 0.8432, 0.632], ["O", 0.0604, 0.981, 0.6414], ["O", 0.8625, 0.8915, 0.4132], ["Al", 0.4958, 0.9241, 0.7773], ["O", 0.8283, 0.4414, 0.712], ["Al", 0.6871, 0.8556, 0.6155], ["O", 0.0175, 0.546, 0.6232], ["Al", 0.4978, 0.1279, 0.6902], ["Al", 0.7036, 0.856, 0.4216], ["O", 0.4766, 0.816, 0.8384], ["O", 0.5436, 0.9802, 0.3355], ["O", 0.4221, 0.7154, 0.2976], ["Y", 0.4441, 0.0554, 0.2782], ["Al", 0.9471, 0.4891, 0.5627], ["O", 0.206, 0.6457, 0.5585], ["O", 0.2479, 0.0999, 0.5498], ["Al", 0.282, 0.7809, 0.699], ["O", 0.6067, 0.1756, 0.4076], ["Al", 0.5324, 0.1807, 0.8102], ["Al", 0.526, 0.8296, 0.3411], ["Al", 0.8854, 0.764, 0.4083], ["O", 0.8123, 0.6807, 0.3485], ["O", 0.1233, 0.8346, 0.5698], ["Al", 0.1828, 0.5899, 0.6296], ["O", 0.7406, 0.9773, 0.8635], ["O", 0.5021, 0.2145, 0.7457], ["O", 0.118, 0.1672, 0.8432], ["O", 0.1951, 0.0915, 0.4265], ["O", 0.7965, 0.2121, 0.3344], ["O", 0.2207, 0.3219, 0.3975], ["O", 0.5868, 0.6905, 0.4468], ["O", 0.9721, 0.7526, 0.7573], ["O", 0.4838, 0.4188, 0.7969], ["O", 0.8777, 0.252, 0.6497], ["O", 0.3801, 0.112, 0.6464], ["Al", 0.8654, 0.5624, 0.3377], ["Y", 0.3827, 0.9218, 0.4205], ["O", 0.6017, 0.6223, 0.2835], ["Al", 0.5967, 0.2925, 0.37], ["O", 0.3986, 0.4944, 0.6781], ["O", 0.7156, 0.0167, 0.4133], ["O", 0.244, 0.2701, 0.6098], ["O", 0.2253, 0.0791, 0.9188], ["O", 0.6446, 0.9255, 0.7698], ["O", 0.4113, 0.6077, 0.7753], ["O", 0.5914, 0.2517, 0.3061], ["O", 0.5469, 0.7899, 0.5706], ["Y", 0.1543, 0.9311, 0.3165], ["Al", 0.4506, 0.5831, 0.2973], ["Y", 0.2197, 0.1496, 0.6784], ["O", 0.0331, 0.6907, 0.3199], ["Al", 0.5379, 0.5802, 0.7876], ["O", 0.3814, 0.9297, 0.5732], ["O", 0.9515, 0.5589, 0.4005], ["O", 0.1161, 0.9334, 0.8439], ["O", 0.8353, 0.9229, 0.5824], ["Al", 0.6322, 0.835, 0.8339], ["O", 0.6621, 0.3308, 0.8236], ["O", 0.9398, 0.9619, 0.9133], ["O", 0.215, 0.2915, 0.7463], ["O", 0.7998, 0.9489, 0.6721], ["Y", 0.9943, 0.6308, 0.7035], ["O", 0.7404, 0.9147, 0.4899], ["O", 0.6941, 0.5977, 0.543], ["Al", 0.7327, 0.7457, 0.3108], ["Y", 0.2508, 0.4773, 0.7289], ["Al", 0.2063, 0.5072, 0.5262], ["O", 0.4883, 0.4741, 0.5955], ["O", 0.6359, 0.6998, 0.829], ["Y", 0.5838, 0.5005, 0.4222], ["O", 0.4655, 0.3008, 0.3904], ["O", 0.6532, 0.2057, 0.6633], ["O", 0.1812, 0.3249, 0.5107], ["Al", 0.9414, 0.2964, 0.4854], ["Al", 0.0304, 0.2711, 0.6381], ["Al", 0.4305, 0.6477, 0.4244], ["O", 0.2845, 0.0923, 0.2648], ["Al", 0.5612, 0.1923, 0.4796], ["Al", 0.2535, 0.4303, 0.347], ["O", 0.1606, 0.4287, 0.6425], ["O", 0.2012, 0.5543, 0.8157], ["O", 0.0538, 0.042, 0.3308], ["Al", 0.8074, 0.3483, 0.6582], ["Al", 0.0858, 0.0395, 0.885], ["Y", 0.0124, 0.1367, 0.7707], ["O", 0.6621, 0.8162, 0.3516], ["O", 0.6494, 0.3671, 0.4797], ["O", 0.1783, 0.0563, 0.7532], ["O", 0.2776, 0.8706, 0.2755], ["O", 0.7948, 0.6245, 0.4472], ["Y", 0.6168, 0.407, 0.5743], ["O", 0.025, 0.1575, 0.6833], ["O", 0.3888, 0.1218, 0.8395], ["O", 0.6531, 0.7114, 0.6442], ["Al", 0.3723, 0.0828, 0.5777], ["O", 0.4389, 0.4435, 0.4775], ["O", 0.3268, 0.5335, 0.5691], ["Al", 0.9449, 0.028, 0.6323], ["O", 0.8444, 0.1632, 0.7721], ["Al", 0.6725, 0.0992, 0.3709], ["Al", 0.721, 0.0457, 0.4806], ["Al", 0.8382, 0.6626, 0.5142], ["O", 0.2967, 0.5505, 0.4646], ["Y", 0.6871, 0.1567, 0.5775], ["O", 0.9207, 0.7252, 0.6534], ["O", 0.6241, 0.9767, 0.6229], ["Y", 0.525, 0.6174, 0.5364], ["Y", 0.7236, 0.0675, 0.7002], ["Y", 0.8184, 0.7826, 0.7107], ["Y", 0.3046, 0.236, 0.8078], ["Al", 0.5624, 0.5506, 0.6622], ["O", 0.3482, 0.7479, 0.6438], ["Al", 0.3484, 0.6898, 0.8081], ["O", 0.0492, 0.8235, 0.4081], ["O", 0.1457, 0.4864, 0.3432], ["O", 0.2986, 0.8749, 0.8862], ["O", 0.7923, 0.3744, 0.5894], ["Y", 0.6452, 0.4218, 0.7434], ["O", 0.9275, 0.8228, 0.5076], ["Al", 0.7408, 0.2789, 0.2865], ["H", 0.6972, 0.0974, 0.2325], ["H", 0.9792, 0.0007, 0.3085], ["H", 0.2835, 0.1703, 0.2649], ["H", 0.8445, 0.8717, 0.2389], ["H", 0.6708, 0.3729, 0.856], ["H", 0.3815, 0.8856, 0.8886], ["H", 0.8699, 0.9678, 0.8985], ["H", 0.1298, 0.5534, 0.8314]]}, "definitions": "The barrier for holes is the channel's valence edge less the insulator's, and that for electrons is the insulator's conduction edge less the channel's. By our own rule, the glass's valence edge passes over one filled level for every 20 anions, which in oxides usually puts it 0.2 to 0.7 eV under the highest, and with nitrogen can put it further. Its conduction edge passes over up to as many empty levels that are spread over fewer than ten atoms.", "run_times": ["r²SCAN and HSE06 on the channel in our DFT code, 2 runs (3 to 12 atoms): 17 to 235 s each on 16 vCPUs (AMD EPYC, Intel Xeon).", "melt, quench and vibrations of the glass with PET-MAD, 6 runs (115 atoms): 1,015 to 2,264 s each on 4 vCPUs (AMD EPYC, Intel Xeon).", "r²SCAN relaxation of the glass in our DFT code, 6 runs (115 atoms): 102 to 998 s each on 16 vCPUs (AMD EPYC, Intel Xeon).", "levels of the glass in our DFT code, once with HSE06 and twice with dielectric-dependent PBE0, 6 runs (115 atoms): 194 to 282 s each on 16 vCPUs (AMD EPYC, Intel Xeon).", "melt and quench of the film with PET-MAD, 16 runs (172 atoms): 1,478 to 4,420 s each on 4 vCPUs (AMD EPYC, Intel Xeon).", "relaxation of the sheet on the film with PET-MAD and D3, 16 runs (208 atoms): 349 to 1,325 s each on 4 vCPUs (AMD EPYC, Intel Xeon).", "r²SCAN+rVV10 relaxation of the stack in our DFT code, 16 runs (208 atoms): 93 to 242 s each on 16 vCPUs (AMD EPYC, Intel Xeon)."]}